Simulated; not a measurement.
{"formula": "TbBi2O4Br", "space_group": "P4/mmm", "property": "lattice thermal conductivity", "of": {"temperature_K": 600}, "method": {"name": "the phonons' Boltzmann equation with three-phonon, four-phonon and isotope scattering, and wave-like tunnelling between branches, on forces from r²SCAN", "program": "Our DFT code, phono3py 4.13 and FourPhonon 1.3, with our own scripts for the force constants", "known_error": "In our test of r²SCAN near 300 K on 7 crystals with such strongly damped phonons, it was typically a factor of 1.4 from the measured value, and mostly too low."}, "notes": ["The conductivity is a mean over directions, for the perfect lattice as it is at 0 K, whether or not that survives to this temperature.", "The force constants were fitted to the forces in 90 randomly displaced supercells, with Born charges found by perturbation theory in our DFT code with r²SCAN.", "The strongest bonds set the cubic forces' share, which says little of a loosely held atom.", "The carriers' medians are weighted by the heat that each mode carries, and that of the free path needn't be the product of the other two. These medians follow whichever modes still carry the heat, so more scattering can raise them.", "The carriers' speed along a direction is only its part that way, and the figures that name no direction are of the mean.", "Branches are counted from the lowest at each wavevector.", "The phonons' mesh has 1,125 wavevectors, and a listed mode's share of the heat is that of all its equivalent wavevectors together. The modes nearest Γ also stand for the longer waves that the mesh misses, so their shares, and those of the lowest frequencies, depend on the mesh. The four-phonon rates are sampled at random, so the lifetime and share of a mode that is scattered mostly that way can be far off.", "Tunnelling between branches is in the conductivity, and is left out of the shares of the heat and of the medians.", "The 4f levels of Tb, which scatter phonons and hold heat in a real crystal, are left out.", "Wavevectors q are in the reciprocal axes of the conventional cell.", "The vibrations are calculated without spin–orbit coupling, which can shift them with such heavy atoms.", "Our tests of these vibrations against measurement had no crystal with a partly filled 4f shell in the core.", "The remaining notes are on the crystal's structure and ground state.", "Tb is calculated as trivalent, with its 4f electrons held in the core, so their moment and levels are left out. Its PAW file is pslibrary's, regenerated with an added f projector that was set by agreement with VASP.", "Tb's filled 4f level can really lie above the anions' bands, and narrow the gap greatly.", "The gap in r²SCAN is typically 20 to 30% too narrow, by our tests.", "With spin–orbit coupling a gap in r²SCAN is usually too narrow, so it needn't be nearer the real one than the gap without.", "The ground state's values with spin–orbit coupling are our DFT code's without it, plus the changes that VASP finds in r²SCAN, since our DFT code can't add it with our PAW files that hold 4f electrons in the core."], "caution": "Some of these results are doubtful; see the notes after them.", "structure": {"cell": {"a": 3.886, "c": 9.265}, "sites": [["Tb", "1a", 0, 0, 0], ["Bi", "2h", 0.5, 0.5, 0.2683], ["O", "4i", 0, 0.5, 0.1497], ["Br", "1b", 0, 0, 0.5]], "relaxed_in": "r²SCAN", "starting_structure": "a measured one from the Crystallography Open Database"}, "values": {"conductivity_W_per_m_K": 3.3, "conductivity_by_axis_W_per_m_K": {"a": 4.5, "b": 4.5, "c": 0.82}, "isotopically_pure_conductivity_W_per_m_K": 3.3, "conductivity_in_100_nm_grains_W_per_m_K": 2.7, "conductivity_by_axis_within_one_100_nm_grain_W_per_m_K": {"a": 3.7, "b": 3.7, "c": 0.6}, "frequency_below_which_heat_is_carried_in_100_nm_grains_cm-1": {"50%": 62, "90%": 328}, "percent_of_heat_by_the_lowest_three_branches_in_100_nm_grains": 59, "lattice_thermal_diffusivity_mm2_per_s": 1.4, "isochoric_heat_capacity_MJ_per_m3_K": 2.27, "heat_carriers": {"median_free_path_nm": 18, "median_speed_km_per_s": 2.1, "median_lifetime_ps": 7.9, "percent_of_heat_capacity_that_carries_half_the_heat": 2.1}, "heat_carriers_along_the_best_direction": {"median_speed_km_per_s": 2.0, "median_lifetime_ps": 7.1, "percent_of_heat_capacity_that_carries_half_the_heat": 1.4}, "heat_carriers_along_the_worst_direction": {"median_speed_km_per_s": 1.6, "median_lifetime_ps": 21, "percent_of_heat_capacity_that_carries_half_the_heat": 0.12}, "frequency_below_which_heat_is_carried_cm-1": {"50%": 53, "90%": 313}, "percent_of_heat_by_frequency_cm-1": {"0 to 50": 48, "50 to 100": 29, "100 to 150": 7, "150 to 200": 1, "200 to 250": 1, "250 to 300": 3, "300 to 350": 6, "350 to 400": 3, "over 400": 3}, "percent_of_heat_by_branch": {"1": 20, "2": 27, "3": 19, "4": 3, "5": 3, "6": 2, "7 to 24": 25}, "modes_that_carry_the_most_heat": [{"branch": 3, "at": "q = (1/15, 0, 0)", "equivalent_wavevectors": 4, "frequency_cm-1": 25, "speed_km_per_s": 4.4, "lifetime_ps": 26, "percent_of_heat": 2.9}, {"branch": 2, "at": "q = (1/15, 0, 0)", "equivalent_wavevectors": 4, "frequency_cm-1": 18, "speed_km_per_s": 3.0, "lifetime_ps": 53, "percent_of_heat": 2.7}, {"branch": 1, "at": "q = (1/15, 0, 1/5)", "equivalent_wavevectors": 8, "frequency_cm-1": 20, "speed_km_per_s": 2.0, "lifetime_ps": 47, "percent_of_heat": 2.3}, {"branch": 3, "at": "q = (1/15, 1/15, 1/5)", "equivalent_wavevectors": 8, "frequency_cm-1": 42, "speed_km_per_s": 4.0, "lifetime_ps": 13, "percent_of_heat": 2.1}, {"branch": 3, "at": "q = (1/15, 0, 1/5)", "equivalent_wavevectors": 8, "frequency_cm-1": 30, "speed_km_per_s": 3.3, "lifetime_ps": 15, "percent_of_heat": 2.0}, {"branch": 2, "at": "q = (2/15, 1/15, 1/5)", "equivalent_wavevectors": 16, "frequency_cm-1": 33, "speed_km_per_s": 2.5, "lifetime_ps": 17, "percent_of_heat": 1.8}, {"branch": 3, "at": "q = (1/15, 1/15, 0)", "equivalent_wavevectors": 4, "frequency_cm-1": 39, "speed_km_per_s": 4.5, "lifetime_ps": 17, "percent_of_heat": 1.8}, {"branch": 2, "at": "q = (1/15, 0, 1/5)", "equivalent_wavevectors": 8, "frequency_cm-1": 21, "speed_km_per_s": 2.6, "lifetime_ps": 20, "percent_of_heat": 1.6}], "heat_capacity_weighted_anharmonic_linewidth_percent_of_frequency": 6.3, "cubic_forces_at_classical_thermal_displacements_percent_of_harmonic": 21, "four_phonon_percent_of_heat_carrying_phonons_scattering": 17, "tunnelling_percent_of_conductivity": 9}, "ground_state": {"method": "r²SCAN", "program": "our DFT code", "energy_above_hull_meV_per_atom": 0, "magnetic_order_without_4f_moments": "none"}, "notes_on_the_results": {"notes": ["The conductivity would be 29% higher without four-phonon scattering, and unchanged in the relaxation-time approximation.", "Our own correction for the longest sound waves, which phono3py's mesh samples poorly, gives 7% of the conductivity.", "The grains' walls are taken to scatter every phonon. The conductivity in grains includes 0.31 W/(m K) of tunnelling, which was calculated again with the walls' scattering added to the modes' widths. The values by axis within one grain include tunnelling.", "Tunnelling isn't calculated again for the mean values without four-phonon scattering and with one isotope of each element, but is held at 0.31 W/(m K).", "By the fitted force constants, the lowest optical mode at Γ is 59 cm⁻¹, moving the atoms mostly perpendicular to c, with 96% of its kinetic energy on Bi; and the lowest mode of the waves that double the cell, at Z, is 23 cm⁻¹, moving the atoms mostly perpendicular to c, with 68% of its kinetic energy on Bi and 24% on Tb. Under 40 cm⁻¹ the fit can be off by tens of cm⁻¹, and can hide a weak instability. A mode can be low because its atoms are heavy, so these shares needn't show which atom is held most loosely.", "At 600 K its phonons are strongly damped. Heat then also shifts their frequencies, which is left out, and can change the value by a third or more.", "A separate calculation of its harmonic spectrum, by frozen waves, found no imaginary mode at its own wavevectors.", "The remaining notes are on the crystal's structure and ground state.", "The ground state's band edges weren't searched for again with spin–orbit coupling, so its gap with that may be too wide."]}, "run_times": {"this_property": ["Drawing of randomly displaced supercells: 2 s on 4 vCPUs (AMD EPYC).", "Our DFT code, r²SCAN single point, 64 runs: from 11 s (24 atoms, 12 k-points) to 33 s (40 atoms, 2×2×2 k-mesh) on 4 vCPUs (AMD EPYC), summing to 25 min.", "Our DFT code, r²SCAN single point, 30 runs: from 8 s (40 atoms, 10 k-points) to 22 s (40 atoms, 3×3×3 k-mesh) on 16 vCPUs (AMD EPYC), summing to 6.2 min.", "Our DFT code, r²SCAN DFPT permittivity and Born charges with their ground state (8 atoms, 100 k-points, 400-point k-mesh for the field's response in a reduced basis, 1,176-point k-mesh for the sum of the electric susceptibility): 2.1 min on 4 vCPUs (AMD EPYC).", "phono3py and FourPhonon, phonon Boltzmann transport with three-phonon scattering and randomly sampled four-phonon processes, after a fit of force constants to given forces (8 atoms, 1,125 three-phonon q-points): 2.0 min on 16 vCPUs (AMD EPYC).", "Together these used 4.0 vCPU-hours."]}}